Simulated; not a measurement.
{"material": "amorphous Hf₅₃Ti₂₅Si₂₂ oxide", "nominal_atomic_percent": {"Hf": 17.67, "O": 66.67, "Si": 7.33, "Ti": 8.33}, "how_its_cells_were_made": "The learned potential PET-MAD-S 1.6 cooled 6 melts of about 100 atoms (starting temperature 4200 to 4300 K) at 91 to 95 K/ps, with its pressure corrected to DFT's, to 45% of their starting temperature, and then to 300 K in a few ps. VASP, in r²SCAN+rVV10 without spin, then relaxed each glass's atoms and volume at 0 K. Springs kept the hot anions from pairing. So fast a quench leaves more disorder than a real glass has, and the composition may really crystallise or unmix.", "cell": "Number 2 of 6. One cell's values scatter about the glass's.", "atoms_in_the_cell": {"Hf": 17, "O": 66, "Si": 8, "Ti": 8}, "structure": {"method": "A learned potential's quench, last relaxed in r²SCAN+rVV10 by our DFT code.", "cubic_cell_side_angstrom": 10.572, "positions_angstrom": {"Hf": [[8.53, 7.9, 1.56], [4.26, 0.15, 7.63], [4.18, 7.3, 7.9], [0.98, 6.78, 5.77], [7.01, 8.52, 9.27], [10.04, 1.38, 6.82], [2.9, 9.38, 0.23], [2.38, 1.47, 4.77], [7.0, 3.23, 0.69], [8.35, 0.65, 3.34], [0.99, 2.75, 9.72], [9.02, 8.88, 5.85], [5.28, 3.29, 3.51], [3.94, 1.87, 0.58], [7.53, 6.35, 6.72], [1.04, 8.81, 3.13], [7.2, 2.94, 6.11]], "O": [[2.8, 6.18, 6.64], [7.26, 8.24, 5.02], [5.07, 9.83, 5.39], [2.85, 0.69, 6.43], [3.53, 0.37, 9.54], [8.01, 6.59, 2.89], [8.01, 8.4, 7.54], [1.92, 1.74, 1.02], [2.71, 3.3, 5.69], [6.94, 7.0, 0.31], [0.92, 1.83, 8.03], [0.27, 8.62, 4.98], [9.36, 6.8, 5.91], [4.26, 10.5, 1.43], [4.35, 8.12, 10.14], [5.7, 1.58, 7.6], [9.15, 9.34, 2.83], [8.84, 0.21, 5.25], [8.9, 6.21, 8.47], [7.86, 1.41, 1.35], [1.19, 4.28, 0.82], [5.32, 9.08, 8.01], [7.37, 5.07, 5.0], [10.52, 7.23, 2.02], [2.17, 7.38, 4.18], [6.76, 4.33, 2.52], [8.36, 4.66, 0.26], [4.83, 8.12, 3.67], [2.57, 10.18, 3.69], [3.62, 3.46, 1.98], [10.3, 1.46, 10.55], [4.29, 1.49, 3.93], [0.66, 5.0, 5.14], [5.57, 2.15, 1.82], [2.14, 5.48, 2.62], [7.15, 2.23, 4.19], [4.56, 4.38, 7.7], [2.71, 8.85, 7.45], [0.57, 6.45, 10.03], [1.34, 9.32, 9.56], [4.26, 5.17, 4.15], [0.01, 9.97, 7.22], [7.43, 4.47, 7.48], [6.06, 6.73, 8.56], [9.26, 3.14, 5.89], [7.21, 10.55, 9.39], [0.46, 1.68, 5.13], [0.43, 7.63, 7.82], [5.36, 7.08, 6.14], [5.42, 4.4, 10.3], [4.59, 6.24, 1.7], [2.41, 7.82, 1.6], [1.06, 10.0, 1.43], [5.78, 1.68, 10.15], [6.38, 10.46, 2.95], [10.18, 1.25, 2.65], [7.13, 9.24, 0.85], [3.16, 3.17, 9.66], [9.27, 4.23, 3.3], [3.58, 5.9, 9.47], [9.17, 8.19, 10.05], [5.33, 3.44, 5.52], [10.32, 4.0, 8.88], [1.45, 3.03, 3.35], [8.07, 1.48, 7.42], [7.72, 2.72, 9.4]], "Si": [[5.66, 8.32, 5.1], [4.15, 4.39, 9.23], [0.46, 0.95, 1.32], [10.03, 7.16, 9.12], [6.94, 1.42, 8.71], [1.19, 9.13, 7.99], [2.07, 3.91, 2.16], [7.91, 5.11, 3.45]], "Ti": [[8.62, 4.41, 9.08], [5.26, 6.45, 0.08], [4.58, 10.29, 3.52], [6.44, 0.32, 0.97], [1.23, 6.35, 1.14], [3.66, 6.61, 3.21], [10.47, 3.54, 4.49], [3.81, 4.56, 6.0]]}}, "density": {"method": "The volume that VASP's r²SCAN+rVV10 gave after the learned potential's quench.", "known_error": "It was 4% from the measured density (root mean square) in 45 oxide glasses and dense films.", "g_per_cm3": 6.6}, "thermal_conductivity": {"method": "Calculated by the harmonic theory of Allen and Feldman, in r²SCAN+rVV10 without spin, by our plane-wave PAW DFT code. That relaxed the cell's atoms again at its volume, to 0.003 eV/Å, and found its force constants by perturbation theory, at 500 eV and Γ. They were interpolated to 4×4×4 wavevectors, with the long-ranged forces of the Born charges. A mode's diffusivity sums its couplings to the others by the heat flux, and we gave that sum's delta function a Gaussian's standard deviation of 1.2 meV, which is four spacings of the lower half of the modes. The modes have Bose–Einstein statistics, and the structure is frozen at every temperature. Anharmonicity, the long free paths of sound waves, any electrons' heat and a film's interfaces are left out.", "known_error": "It usually reads low, and it failed its check on films. For about 55 bulk oxide glasses at room temperature, it gave a median 0.8 of the measured value, and 0.65 to 1.1 for eight in ten. About a quarter of those were measured as diffusivities, which we multiplied by our own heat capacities. For 19 oxide and nitride films the median was 0.8 too, but that range was 0.5 to 1.6, and it predicted the changes between one laboratory's films no better than assuming none. In–Zn and In–Ga–Zn oxides read 0.45 to 0.75, and no oxide of Hf or Zr could be checked. Other temperatures are nearly unchecked, and the cold values can be much lower still, as Si₃N₄'s was at 100 K.", "at_300_k_w_per_m_k": 0.796, "along_x_y_and_z_at_300_k_w_per_m_k": [0.765, 0.797, 0.827], "by_temperature_w_per_m_k": {"100 K": 0.367, "150 K": 0.524, "200 K": 0.643, "250 K": 0.731, "300 K": 0.796, "400 K": 0.882, "500 K": 0.933, "600 K": 0.964}}, "dielectric_response": {"method": "Perturbation theory in r²SCAN+rVV10 by our DFT code, on a shifted 2×2×2 mesh, with the ions' part from the harmonic modes at Γ. One soft mode can dominate that part in a cell.", "known_error": "These weren't themselves checked against measurements. In 356 oxide cells both constants were a median 2% above those of a method in VASP, whose static constant erred by about 25% against measured oxides. That one was 1.6 to 1.8 times too high for five of nine films with much La or Zr, and only 0.4 to 0.6 of the four highest measured constants, those of Nb₂O₅, SrTa₂O₆, LaLuO₃ and a bismuth borate.", "electronic_dielectric_constant": 4.14, "static_dielectric_constant": 17.7, "mean_born_charges_e": {"Hf": 5.09, "O": -2.32, "Si": 3.69, "Ti": 4.64}}, "run_times": ["r²SCAN+rVV10 relaxation, perturbation theory with a field and Allen–Feldman sums in our DFT code (99 atoms): 737 s on 16 vCPUs (AMD EPYC)."]}